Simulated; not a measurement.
{"material": "P6₃/mmc Zr(0001) on Cmcm LaRh(010)", "family": "joints between two conductors", "design": {"substrate": "LaRh", "film": "Zr", "fit": 1}, "method": "One abrupt interface between two stoichiometric slabs in vacuum, at 0 K, with the film strained to the substrate. Each crystal was relaxed beforehand in r²SCAN+rVV10 in VASP. The learned potential PET-MAD ranked its faces and endings, and with D3 chose the arrangement, and but for a ferromagnet set the film's thinning and inner displacements and each slab's far face, which DFT holds as they are. r²SCAN+rVV10 in our DFT code (PAW, 480 eV, dipole correction) relaxed up to 6 Å on each side of the interface, and the same atoms of each slab alone, for up to three pairs of endings. The values are those of the pair with the highest work of separation less what its two cuts cost in the potential.", "check_against_measurements": {"summary": "The works were compared with published values for 30 pairs. The 6 pairs of solid elements, whose values rest on estimated surface energies, were 0.27 J/m² off (root mean square), but the 24 of a metal on a carbide, nitride or boride, mostly measured as liquid drops and then raised by 28% (the median by which the solid metals' calculated surface energies exceed their liquids' measured surface tensions), were 1.3 J/m² too high on average, and their differences hardly beat predicting none (1.15 against 1.26 J/m²). The work functions of 41 faces, nearly all of elements, were 0.31 eV off, and 0.11 eV too low on average. Works between other compounds, and the distance, are unchecked. About a fifth of the library was added after this comparison: most of its magnets, ordered alloys and semimetals, every crystal of over 24 atoms, and those with Pr, Nd or a noble gas.", "properties": {"work of separation": {"bar": "missed, with an error in a change of 1.18 J/m², against a bar of 0.45 and 1.44 for predicting no change", "least_change_taken_as_resolved": "1.45 J/m²"}, "contact potential": {"bar": "missed, with an error in a change of 0.41 eV, against a bar of 0.30 and 0.82 for predicting no change", "least_change_taken_as_resolved": "0.45 eV"}}}, "warnings": ["Nothing tests whether the two crystals would react, or whether this interface could be grown. Other faces, endings or oxygen contents can give very different values."], "caution": "Some of these results are doubtful; see the notes after them.", "substrate": {"formula": "LaRh", "space_group": "Cmcm", "lattice_lengths_A": [3.966, 11.513, 4.098], "face": "(010)", "cells_in_the_ending": 1, "outer_planes_before_relaxing": "La, Rh at 0.6 Å, Rh at 2.6 Å", "bare_work_function_eV": 2.8}, "film": {"formula": "Zr", "space_group": "P6_3/mmc", "lattice_lengths_A": [3.236, 3.236, 5.14], "face": "(0001)", "cells_in_the_ending": 1, "outer_planes_before_relaxing": "Zr, Zr at 2.6 Å", "bare_work_function_eV": 4.39}, "fit": "9 cells of Zr(0001) on 5 of LaRh(010), with [1-100] along [10-1], in 81.3 Å² and 85 atoms; the film is strained by +2.3% and −2.7% in the plane and +0.0% along its normal", "values": {"work_of_separation_J_per_m2": 2.52, "shortest_distance_across_A": 2.57, "contact_potential_eV": 1.59}, "standard_errors": {}, "definitions": {"work_of_separation_J_per_m2": "The energy to part the interface into two relaxed slabs, with the film still strained.", "shortest_distance_across_A": "The shortest distance between an atom of the substrate and one of the film.", "contact_potential_eV": "The film's work function less the substrate's, on the bare faces that join."}, "search": ["the learned potential PET-MAD, with D3's dispersion, relaxed 32 placings, and has a work of separation of 2.81 J/m² for this one", "LaRh ends, before relaxing and in one cell of its face, in La, Rh at 0.6 Å, Rh at 2.6 Å", "Zr ends, before relaxing and in one cell of its face, in Zr, Zr at 2.6 Å"], "other_endings": [], "bonding": "shortest distance across 2.57 Å (Zr–Rh, the film's atom first); contacts within 1.17 times their covalent radii and 0.7 Å of both atoms' shortest: Zr–Rh 18.5 per nm² at 2.57–3.26 Å", "structure": {"cell_A": [[3.966, 4.098, 0.0], [-11.898, 8.196, 0.0], [0.0, 0.0, 35.84]], "symbols": "La Rh Rh La La Rh Rh La La Rh Rh La La Rh Rh La La Rh Rh La La Rh Rh La La Rh Rh La La Rh Rh La La Rh Rh La La Rh Rh La Zr Zr Zr Zr Zr Zr Zr Zr Zr Zr Zr Zr Zr Zr Zr Zr Zr Zr Zr Zr Zr Zr Zr Zr Zr Zr Zr Zr Zr Zr Zr Zr Zr Zr Zr Zr Zr Zr Zr Zr Zr Zr Zr Zr Zr", "substrate_atoms": 40, "positions_from_the_learned_potential_A": [[-5.95, 9.22, 7.09], [-7.94, 7.17, 7.66], [-7.93, 9.22, 9.67], [-9.92, 7.17, 10.19], [-8.0, 9.23, 12.62], [-5.91, 10.53, 13.83], [-6.01, 9.75, 16.69], [-7.94, 7.84, 15.58], [-1.99, 5.13, 7.09], [-3.98, 3.07, 7.66], [-3.97, 5.12, 9.67], [-1.99, 7.17, 10.19], [-3.99, 5.17, 12.7], [-1.98, 6.67, 13.71], [-2.03, 5.79, 16.55], [-3.86, 3.67, 15.62], [-5.95, 5.13, 7.09], [-3.98, 7.17, 7.66], [-3.97, 9.22, 9.67], [-5.95, 7.17, 10.19], [-3.89, 9.24, 12.57], [-5.95, 6.88, 13.62], [-5.73, 5.98, 16.61], [-3.88, 7.92, 15.53], [-9.92, 9.22, 7.09], [-7.94, 11.27, 7.66], [-0.0, 1.02, 9.67], [1.98, 3.08, 10.19], [0.03, 1.06, 12.62], [2.0, 2.72, 13.6], [-9.86, 10.22, 16.63], [-7.79, 11.92, 15.51], [1.98, 5.13, 7.09], [-0.01, 3.07, 7.66], [-0.0, 5.12, 9.67], [-1.99, 3.08, 10.19], [-0.03, 5.13, 12.58], [-1.98, 2.39, 13.8], [-1.66, 1.64, 16.67], [0.01, 3.8, 15.53], [-2.83, 8.74, 28.75], [-4.93, 4.18, 26.33], [-2.81, 8.72, 23.72], [-4.9, 4.19, 21.13], [-2.8, 8.71, 18.63], [-9.0, 6.92, 28.75], [-7.14, 6.46, 26.33], [-8.98, 6.9, 23.72], [-7.11, 6.46, 21.16], [-9.0, 6.92, 18.71], [-5.92, 7.83, 28.75], [-4.05, 7.37, 26.33], [-5.89, 7.81, 23.72], [-4.03, 7.38, 21.15], [-5.92, 7.79, 18.54], [0.69, 1.0, 28.75], [-9.34, 8.73, 26.33], [0.72, 0.98, 23.72], [-9.35, 8.78, 21.15], [0.63, 1.05, 18.59], [-8.12, 10.1, 28.75], [-6.25, 9.64, 26.33], [-8.09, 10.09, 23.72], [-6.25, 9.62, 21.19], [-8.06, 10.03, 18.51], [-1.51, 3.27, 28.75], [0.36, 2.81, 26.33], [-1.48, 3.26, 23.72], [0.34, 2.85, 21.15], [-1.61, 3.34, 18.57], [1.57, 4.19, 28.75], [3.44, 3.72, 26.33], [1.6, 4.17, 23.72], [3.48, 3.71, 21.14], [1.63, 4.1, 18.58], [-3.72, 5.55, 28.75], [-1.85, 5.09, 26.33], [-3.69, 5.53, 23.72], [-1.86, 5.11, 21.18], [-3.75, 5.58, 18.52], [-0.63, 6.46, 28.75], [-2.73, 1.9, 26.33], [-0.6, 6.44, 23.72], [-2.7, 1.88, 21.16], [-0.57, 6.36, 18.65]], "relaxed_positions_A": [[-5.95, 9.22, 7.09], [-7.94, 7.17, 7.66], [-7.93, 9.22, 9.67], [-9.92, 7.17, 10.19], [-7.95, 9.24, 12.71], [-5.94, 10.57, 13.93], [-6.0, 9.73, 16.73], [-7.94, 7.82, 15.66], [-1.99, 5.13, 7.09], [-3.98, 3.07, 7.66], [-3.97, 5.12, 9.67], [-1.99, 7.17, 10.19], [-3.97, 5.15, 12.74], [-1.97, 6.68, 13.69], [-2.02, 5.77, 16.6], [-3.93, 3.69, 15.71], [-5.95, 5.13, 7.09], [-3.98, 7.17, 7.66], [-3.97, 9.22, 9.67], [-5.95, 7.17, 10.19], [-3.93, 9.24, 12.66], [-5.95, 6.75, 13.66], [-5.78, 5.92, 16.66], [-3.91, 7.89, 15.63], [-9.92, 9.22, 7.09], [-7.94, 11.27, 7.66], [-0.0, 1.02, 9.67], [1.98, 3.08, 10.19], [0.01, 1.06, 12.71], [1.99, 2.65, 13.64], [-9.84, 10.09, 16.65], [-7.84, 11.94, 15.64], [1.98, 5.13, 7.09], [-0.01, 3.07, 7.66], [-0.0, 5.12, 9.67], [-1.99, 3.08, 10.19], [-0.01, 5.15, 12.7], [-2.0, 2.43, 13.9], [-1.77, 1.66, 16.72], [0.03, 3.81, 15.67], [-2.88, 8.71, 28.83], [-4.98, 4.15, 26.4], [-2.85, 8.69, 23.8], [-4.89, 4.2, 21.17], [-2.82, 8.68, 18.73], [-9.05, 6.89, 28.83], [-7.18, 6.43, 26.4], [-9.02, 6.87, 23.8], [-7.1, 6.45, 21.21], [-9.05, 6.9, 18.81], [-5.97, 7.8, 28.83], [-4.1, 7.34, 26.4], [-5.94, 7.78, 23.8], [-4.05, 7.37, 21.23], [-5.95, 7.74, 18.63], [0.64, 0.97, 28.83], [-9.39, 8.7, 26.4], [0.67, 0.95, 23.8], [-9.34, 8.8, 21.2], [0.63, 1.07, 18.7], [-8.17, 10.08, 28.83], [-6.3, 9.61, 26.4], [-8.14, 10.06, 23.8], [-6.25, 9.61, 21.26], [-8.08, 10.0, 18.6], [-1.56, 3.25, 28.83], [0.31, 2.79, 26.4], [-1.53, 3.23, 23.8], [0.35, 2.86, 21.21], [-1.63, 3.31, 18.7], [1.52, 4.16, 28.83], [3.39, 3.7, 26.4], [1.55, 4.14, 23.8], [3.5, 3.71, 21.21], [1.65, 4.1, 18.7], [-3.76, 5.52, 28.83], [-1.9, 5.06, 26.4], [-3.74, 5.5, 23.8], [-1.88, 5.12, 21.25], [-3.74, 5.56, 18.62], [-0.68, 6.43, 28.83], [-2.78, 1.87, 26.4], [-0.65, 6.41, 23.8], [-2.68, 1.88, 21.24], [-0.57, 6.31, 18.74]], "largest_force_eV_per_A": 0.051}, "notes_on_the_results": {"warnings": ["The interface has rearranged, moving an atom of Rh in LaRh by 1.6 Å. The work includes that, and another search could end elsewhere."]}, "run_times": ["structure search with the learned potential PET-MAD and D3 (85 atoms): 155 s on 16 vCPUs (Intel Xeon).", "r²SCAN+rVV10 relaxation of a slab in our DFT code, 3 runs (40 to 85 atoms): 70 to 282 s each on 16 vCPUs (AMD EPYC).", "r²SCAN+rVV10 single point of a slab in our DFT code, 3 runs (40 to 85 atoms): 30 to 155 s each on 16 vCPUs (AMD EPYC)."]}